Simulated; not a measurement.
{"formula": "Mg2MoRu", "space_group": "P4mm", "property": "Bader charges", "method": {"name": "r²SCAN, with Bader's analysis of the density", "program": "our DFT code", "known_error": "In our tests on over 100 crystals, our DFT code's and VASP's mean charges of an element differed by 0.01 e in the median, and by about 0.3 e at most, in perchlorates, where our DFT code's match a calculation with all the electrons."}, "notes": ["Sites are numbered by element in the order of the structure's list, and are given only where an element's atoms differ by 0.05 e or more.", "A Bader charge is not an oxidation state: in a salt it's usually smaller, and in an alloy it also counts how the atoms share the space.", "Our own script averages the atoms' charges, and gives any maximum of the density on a bond between two like atoms of a non-metal or metalloid to those atoms.", "Electrons between the atoms, as in an electride, count as an atom's unless the density has a maximum there."], "structure": {"cell": {"a": 3.076, "c": 7.186}, "sites": [["Mg", "1a", 0, 0, 0], ["Mg", "1b", 0.5, 0.5, 0.306], ["Mo", "1a", 0, 0, 0.5685], ["Ru", "1b", 0.5, 0.5, 0.7584]], "relaxed_in": "r²SCAN", "starting_structure": "a calculated one from the Alexandria database"}, "values": {"mean_charges_e": {"Mg": 1.41, "Mo": -0.98, "Ru": -1.85}, "charges_of_unlike_sites_e": {"Mg1": 1.44, "Mg2": 1.39}, "mean_basin_volumes_Å3": {"Mg": 7.2, "Mo": 26.6, "Ru": 27.0}}, "ground_state": {"method": "r²SCAN", "program": "our DFT code", "energy_above_hull_meV_per_atom": 85, "magnetic_order": "none"}, "run_times": {"this_property": ["Our DFT code, r²SCAN single point with Bader charges (4 atoms, 3,072 k-points): 39 s on 4 vCPUs (Intel Xeon)."]}}